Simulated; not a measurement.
{"formula": "LaBiO4", "space_group": "C2/c", "property": "point defect", "of": {"defect": "Bi vacancy"}, "method": {"name": "r²SCAN supercell at one k-point, searched from several starting structures in PBEsol, corrected for its size, and set against HSE06's band edges", "program": "VASP 6.6.1, with our DFT code for the band edges and the permittivity, and pydefect 0.10.1 for the correction", "known_error": "This sort of defect wasn't checked systematically, but donors' levels deeper than 0.1 eV were 0.4 eV from measured ones on average, and anion vacancies' 0.6 eV; formation energies were 0.5 eV off for Schottky and Frenkel pairs, nearly all in halides, and a like calculation of neutral oxygen vacancies was 0.8 eV off."}, "notes": ["Charges from +3 to −5 were calculated, in a supercell of 60 atoms whose images lie 10.5 Å apart. There, at one mean-value k-point, away from Γ, VASP relaxed 80 defect structures with PBEsol, and then, with r²SCAN, the best at each charge that the defect held. A relaxation stops, often at its first step in the second functional, once it is predicted to gain under 4 meV more in the first or 8 meV in the second, and that gain is counted. One that runs out of steps may have up to 50 meV left. The size correction (after Kumagai and Oba) uses a static permittivity of 14 to 22 by axis.", "Each charge's spin was chosen at a k-point that splits degenerate levels, and in PBEsol unless another came close there, so a higher one may be the true one. Only the nearest neighbours are listed, so longer bonds may be left out.", "The remaining notes are on the crystal's structure and ground state.", "The gap in r²SCAN is typically 20 to 30% too narrow, by our tests."], "caution": "Some of these results are doubtful; see the notes after them.", "structure": {"cell": {"a": 7.433, "b": 11.575, "c": 5.333, "beta": 128.98}, "sites": [["La", "4e", 0, 0.139, 0.25], ["Bi", "4e", 0, 0.5952, 0.25], ["O", "8f", 0.159, 0.2882, 0.6624], ["O", "8f", 0.2306, 0.4706, 0.2215]], "relaxed_in": "r²SCAN", "starting_structure": "a calculated one from the Open Quantum Materials Database"}, "values": {"stable_charges": null, "transition_levels": null, "formation_energy_with_fermi_level_at_valence_band_top_eV": null, "formation_energy_with_fermi_level_in_mid_gap_eV": null}, "ground_state": {"method": "r²SCAN", "program": "our DFT code", "energy_above_hull_meV_per_atom": 18, "magnetic_order": "none"}, "notes_on_the_results": {"notes": ["The band edges are HSE06's, by our DFT code, 2.5 eV apart. Aligned by the mean electrostatic potential, HSE06's valence-band top lies 0.79 eV below r²SCAN's, and its conduction-band bottom 0.27 eV above r²SCAN's, whose gap is 1.40 eV with the supercell's settings. These values leave out spin–orbit coupling, which widens the ground state's gap by 0.03 eV. Unless it is said below, a deep level stays put while those edges move, so its depth changes by that edge's shift.", "The defect's levels aren't settled, since at a charge of −2 and −3 a run didn't finish or didn't settle.", "The study goes on without counting those runs of the defect, so none of the numbers below is settled. That leaves no calculated state at a charge of −3, though one there may be stable. It may lie far lower, so any formation energy below may be far too high, and any charge beyond those that were calculated is a guess. As the Fermi level rises through the gap, the defect's charge goes from +3 to +2, then 0, then −1, then −2. (+3/+2) lies 0.83 eV above the valence-band top and 1.62 eV below the conduction-band bottom. (+2/0) lies 1.28 eV above the valence-band top and 1.18 eV below the conduction-band bottom. It takes more than one electron at once (negative U), and there the charge +1 lies 0.18 eV higher. (0/−1) lies 1.97 eV above the valence-band top and 0.49 eV below the conduction-band bottom. (−1/−2) lies 2.44 eV above the valence-band top and 0.02 eV below the conduction-band bottom.", "At a charge of −2, with one unpaired electron and 86% of the atoms' spin on four O and one Bi, one O atom nearby moves 2.3 Å, into the empty site, and then has 2 O at 1.42 Å. At a charge of −1, with two unpaired electrons and 95% of the atoms' spin on two O, one O atom nearby moves 1.0 Å towards the site, and then has 1 O at 1.23 Å, while one other O atom moves 1.0 Å towards the site. At a charge of 0, with one unpaired electron and 94% of the atoms' spin on three O, one O atom nearby moves 2.5 Å, into the empty site, and then has 2 O at 1.37 Å. At a charge of +2, with one unpaired electron and 86% of the atoms' spin on two O, one O atom nearby moves 1.9 Å, into the empty site, and then has 1 O at 1.24 Å, while one other O atom moves 1.5 Å towards the site, and 4 atoms have between them formed 2 O–O bonds of 1.24 to 1.34 Å. At a charge of +3, one O atom nearby moves 2.4 Å, into the empty site, and then has 2 O at 1.33 Å, while one other O atom moves 1.3 Å, and 5 atoms have between them formed 3 O–O bonds of 1.33 to 1.38 Å.", "Formation energy, not settled: 2.78 eV with the Fermi level in mid-gap (−0.51 eV at the valence-band top and 2.38 eV at the conduction-band bottom), with a chemical potential, counted from the element at 0 K, of −3.30 eV for Bi, in equilibrium with solid BiO₂ from the Materials Project. By these energies the crystal can't form from O₂ at 1000 K and 1 bar (−1.10 eV for O), so the growth that needs the least of that gas is taken, whether or not it is the best. Where the energy is below zero, the defect would form until it had moved the Fermi level.", "At a charge of +1 the defect can capture an electron from the conduction-band bottom, which frees 1.36 eV. Its luminescence isn't settled, since its levels aren't, so these numbers are only for information. The atoms then move, by 2.5 amu^½ Å in mass-weighted distance, and give 0.76 eV to phonons, so the emission peaks at 0.60 eV. Of that relaxation, 0.28 eV is the correction for the cell's size, mostly for the ions' polarisation beyond it. The motion and its forces are only those within the cell. By the forces that set off that motion, the phonons' mean energy is 58 meV, and so the Huang–Rhys factor is 13. That makes the band 0.50 eV wide at half its height in the cold, and 0.55 eV at 300 K. The two states' parabolas cross 0.12 eV up, which is the classical barrier to capture without light. Any error in HSE06's gap passes into these energies. This capture is at the level (+1/0), 1.10 eV above the valence-band top and 1.36 eV below the conduction-band bottom. That isn't among the levels above, since the state at a charge of +1 misses being stable by 0.18 eV where it comes nearest. In that state, one O atom nearby moves 2.5 Å, into the empty site, and then has 2 O at 1.32 Å.", "At a charge of −2 at least one starting structure didn't settle, or rearranged the whole cell, and is left out. At a charge of −3 or above, the vacancy's holes can bond the anions around it in many ways. So further starting structures brought those anions together, or moved one towards the empty site. The most promising new structures, if any, were also relaxed in r²SCAN, and count where it finds them clearly lower. A still lower one isn't ruled out. That near the conduction-band bottom, and at so high a charge, (−1/−2) may not lie in the gap at all, given the error of the correction for the cell's size.", "The remaining notes are on the crystal's structure and ground state.", "The crystal lies 18 meV per atom above another structure of this formula, one from our own calculations in space group P2_1/c."]}, "run_times": {"this_property": ["Our DFT code, r²SCAN single point (12 atoms, 48 k-points): 10 s on 4 vCPUs (AMD EPYC).", "Our DFT code, HSE06 single point with band energies (12 atoms, 90 k-points, bands at 1 k-point): 98 s on 16 vCPUs (AMD EPYC).", "Our DFT code, r²SCAN single point with band energies (12 atoms, 128 k-points, bands at 4 k-points): 13 s on 4 vCPUs (AMD EPYC).", "Our DFT code, r²SCAN DFPT Γ-point phonons, permittivity and Born charges with their ground state (12 atoms, 90 k-points, further k-points of its own for the field's response): 91 s on 16 vCPUs (AMD EPYC).", "pydefect, finite-size charge corrections, 89 runs: 2 to 4 s each on 4 vCPUs, summing to 3.3 min.", "Its runs, timed or not, include those on the perfect crystal, and any on an element, but not those behind its hull of competing phases."]}}